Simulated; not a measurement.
{"material": "amorphous Ge₃₆As₂₂Te₄₂", "family": "selector and phase-change alloys", "design": {"base": "Te", "second": "Ge", "second_percent": 36, "third": "As", "third_percent": 22, "fourth": null, "fourth_percent": 0}, "nominal_atomic_percent": {"As": 22.0, "Ge": 36.0, "Te": 42.0}, "method": "One cell of this glass, which learned potentials quenched from the melt and DFT then relaxed. One cell's values scatter about the glass's. The melts were cooled under a load, which was chosen to bring six trial glasses near their measured densities. So fast a quench leaves more disorder than a real glass has, and the composition may really crystallise or unmix. The cells were relaxed in r²SCAN+rVV10 at one k-point, without spin, first by VASP and then more tightly by our DFT code, which moved this cell's atoms by up to 0.05 Å. The density, the neighbours, the spectrum and HSE06's levels are our DFT code's, of the cells as it left them. The moduli, the formation energy and any dielectric constant are VASP's, of the cells as VASP had left them. A cell counts as relaxed if no force is over 0.15 eV/Å. A learned potential proposes how the ions follow a strain or a field, and directions in which it slides are pinned. That can leave one cell's modulus a fifth too high. The moduli are Voigt's averages, an upper bound. Neighbours are counted within 0.4 Å of the sum of their covalent radii but not across four-membered rings, and their means are over the atoms. The mean bond length averages each kind of bond's median. The formation energy is from the elements' crystals and molecules, whose runs had their own cutoff and k-meshes, with no correction. The electrons' responses are plain r²SCAN's. The spectrum is our DFT code's, of independent electrons on a 2×2×2 mesh, with the empty bands raised by HSE06's shift. Tauc's line is fitted where α is 100,000 to 400,000 per cm. The index is at 1550 nm, from that spectrum alone. The index leaves out the defects' absorption, below the Tauc gap or under 0.25 eV in r²SCAN. A nearly gapless cell's index can be a fifth from the others'. In plain r²SCAN this cell's gap is 0.30 eV at Γ, but 0.08 eV on the spectrum's mesh, so a gap at Γ overstates its band gap.", "check_against_measurements": {"summary": "Against measurements on chalcogenide films and glasses, this method's mean error, and its root-mean-square error in a change, were: density 3% low and 4% (32 cases, and 1 with no value); Young's modulus 14% low and 20% (32 cases); index 7% high and 11% (18 cases); dielectric constant κ 4% high and 24% (8 cases, and 2 with no value); Tauc gap 22% low and 29% (27 cases). Over amorphous materials of all sorts, they were 1% high and 2% for 50 bond lengths, and 1% high and 13% for 53 coordination numbers. Between like materials the Tauc gap did no better than predicting no change. There were too few cases to judge dielectric constant κ. No formation energy or thermal conductivity was compared. The check didn't have our DFT code's relaxation, spectra and levels, so the errors with those are untested.", "properties": {"density": {"bar": "met", "least_change_taken_as_resolved": "10%"}, "Young's modulus": {"bar": "missed, with an error in a change of 20%, against a bar of 13% and 44% for predicting no change", "least_change_taken_as_resolved": "22%"}, "refractive index": {"bar": "missed, with an error in a change of 11%, against a bar of 3.5% and 22% for predicting no change", "least_change_taken_as_resolved": "13%"}, "mean bond length": {"bar": "missed, with an error in a change of 2.7% among films, against a bar of 2% and 22% for predicting no change", "least_change_taken_as_resolved": "4%"}, "mean coordination number": {"bar": "missed, with an error in a change of 13% (15% among films), against a bar of 10% and 69% for predicting no change", "least_change_taken_as_resolved": "17%"}}, "failed": {"Tauc gap, between like materials": "an error in a change of 29%, against a bar of 9% and 24% for predicting no change"}}, "atoms_in_the_cell": {"As": 22, "Ge": 36, "Te": 42}, "density_g_per_cm3": 5.325, "youngs_modulus_gpa": null, "mean_coordination": 2.98, "mean_bond_length_angstrom": 2.632, "formation_energy_ev_per_atom": 0.078, "refractive_index": 4.287, "tauc_gap_ev": 0.448, "bulk_modulus_gpa": null, "shear_modulus_gpa": null, "hse06_gap_between_levels_at_gamma_ev": 0.456, "failures": ["It gave no response to a field. As VASP had left it, its gap in r²SCAN is under 0.25 eV, which is too narrow for a finite field."], "structure_from_the_learned_potential": {"cubic_cell_side_angstrom": 14.384, "positions_angstrom": {"As": [[7.298, 7.429, 4.527], [5.506, 6.997, 2.874], [0.189, 3.867, 4.278], [12.215, 0.326, 10.53], [6.079, 6.815, 6.638], [14.077, 0.937, 12.036], [13.572, 12.632, 10.006], [1.373, 3.476, 0.501], [2.57, 14.126, 10.282], [13.847, 6.071, 5.235], [4.846, 10.588, 10.865], [5.637, 9.2, 7.092], [13.863, 4.297, 1.923], [5.051, 9.354, 2.357], [3.487, 4.006, 1.809], [6.694, 1.001, 13.466], [14.035, 13.628, 7.778], [9.792, 12.839, 8.276], [2.012, 14.211, 7.89], [3.371, 6.971, 9.93], [2.68, 11.815, 11.238], [13.398, 1.478, 8.648]], "Ge": [[2.246, 3.201, 8.091], [10.527, 13.988, 6.23], [10.679, 9.806, 5.33], [10.328, 2.469, 11.653], [13.691, 10.797, 2.301], [11.473, 5.634, 5.695], [11.694, 1.711, 6.916], [2.831, 12.187, 4.779], [6.837, 3.286, 12.429], [6.964, 5.897, 1.1], [8.491, 11.663, 13.823], [10.389, 8.691, 1.22], [2.591, 8.974, 2.084], [10.086, 12.823, 2.414], [8.209, 5.125, 4.393], [13.565, 13.353, 13.569], [4.8, 3.649, 10.806], [3.514, 13.103, 13.185], [12.904, 9.402, 12.445], [7.532, 12.041, 5.106], [4.333, 0.935, 4.59], [14.218, 5.496, 11.363], [4.931, 0.053, 9.714], [3.061, 12.164, 7.215], [5.601, 9.74, 14.373], [9.565, 2.762, 1.115], [7.021, 0.122, 11.196], [12.227, 7.776, 8.881], [10.629, 3.887, 7.275], [8.942, 10.983, 6.911], [11.712, 11.428, 8.975], [4.074, 9.122, 9.003], [13.997, 7.028, 1.029], [12.159, 2.655, 1.006], [1.529, 0.95, 1.835], [2.776, 5.656, 7.898]], "Te": [[4.938, 2.344, 8.399], [3.797, 1.28, 12.83], [7.719, 9.464, 8.644], [4.286, 1.362, 1.884], [0.727, 9.571, 0.232], [1.599, 12.962, 0.593], [12.963, 3.1, 12.919], [0.071, 5.696, 7.756], [12.911, 0.202, 1.475], [9.473, 0.586, 13.848], [11.208, 11.183, 0.385], [11.713, 7.254, 13.564], [8.295, 0.173, 5.012], [10.763, 9.595, 10.605], [1.443, 10.047, 4.208], [12.781, 1.949, 4.585], [1.834, 10.11, 8.157], [8.434, 12.328, 11.194], [1.94, 6.564, 2.665], [3.728, 6.367, 5.578], [5.508, 12.561, 7.98], [9.184, 4.422, 13.329], [7.908, 8.996, 13.485], [11.898, 12.506, 4.527], [8.129, 3.746, 6.607], [5.705, 12.376, 0.03], [3.847, 8.912, 12.655], [1.951, 3.722, 10.718], [9.997, 7.443, 6.789], [1.376, 5.925, 13.546], [5.78, 6.008, 10.056], [5.156, 12.768, 3.803], [6.857, 3.72, 2.719], [8.203, 2.07, 9.934], [12.467, 8.551, 3.158], [8.459, 10.673, 3.07], [12.842, 9.947, 7.142], [10.554, 5.296, 3.296], [11.073, 4.638, 9.698], [4.892, 4.878, 14.07], [0.196, 8.151, 10.668], [1.622, 0.122, 4.466]]}}, "structure_relaxed_by_dft": {"cubic_cell_side_angstrom": 14.424, "positions_angstrom": {"As": [[7.273, 7.472, 4.585], [5.498, 7.014, 2.901], [0.189, 3.876, 4.249], [12.281, 0.437, 10.534], [6.039, 6.865, 6.668], [14.117, 1.113, 12.086], [13.532, 12.73, 10.073], [1.26, 3.56, 0.474], [2.469, 14.041, 10.331], [13.979, 6.094, 5.269], [4.875, 10.62, 10.87], [5.55, 9.249, 7.033], [13.789, 4.367, 1.953], [5.142, 9.359, 2.332], [3.366, 4.008, 1.818], [6.755, 0.943, 13.37], [13.986, 13.679, 7.81], [9.79, 12.923, 8.339], [1.945, 14.216, 7.953], [3.437, 6.984, 9.988], [2.649, 11.727, 11.254], [13.465, 1.527, 8.654]], "Ge": [[2.348, 3.184, 8.201], [10.501, 14.165, 6.308], [10.798, 10.052, 5.312], [10.516, 2.434, 11.623], [13.842, 10.793, 2.381], [11.574, 5.705, 5.682], [11.708, 1.85, 7.0], [2.884, 12.177, 4.83], [7.158, 2.939, 11.957], [6.886, 5.689, 1.189], [8.596, 11.632, 13.864], [10.366, 8.732, 1.378], [2.69, 8.992, 1.969], [10.047, 12.937, 2.366], [8.188, 5.171, 4.47], [13.37, 13.579, 13.558], [5.0, 3.785, 10.904], [3.577, 13.018, 13.199], [12.853, 9.372, 12.4], [7.506, 12.233, 5.126], [4.253, 0.975, 4.583], [14.321, 5.312, 11.335], [4.862, 0.002, 9.898], [3.006, 12.151, 7.294], [5.725, 9.689, 14.389], [9.42, 2.54, 0.884], [7.086, 14.255, 11.186], [12.155, 7.701, 8.764], [10.704, 4.074, 7.366], [8.954, 11.108, 6.879], [11.692, 11.456, 9.021], [4.089, 9.123, 9.031], [14.069, 7.15, 1.092], [12.049, 2.722, 1.086], [1.46, 0.986, 1.886], [2.849, 5.645, 7.93]], "Te": [[4.992, 2.318, 8.594], [4.088, 1.183, 12.838], [7.686, 9.472, 8.496], [4.266, 1.366, 1.871], [0.74, 9.623, 0.225], [1.495, 13.149, 0.403], [12.875, 3.204, 13.036], [0.147, 5.688, 7.794], [12.955, 0.279, 1.524], [9.881, 0.525, 13.576], [11.264, 11.196, 0.549], [11.743, 7.311, 13.788], [8.22, 0.336, 5.156], [10.763, 9.458, 10.507], [1.606, 9.982, 4.174], [12.827, 1.992, 4.658], [1.797, 10.068, 8.266], [8.415, 12.039, 11.171], [2.038, 6.588, 2.608], [3.71, 6.367, 5.582], [5.434, 12.59, 8.047], [9.067, 4.371, 13.145], [8.094, 8.949, 13.593], [11.832, 12.722, 4.501], [8.197, 3.861, 6.724], [5.756, 12.332, 0.083], [3.979, 8.879, 12.687], [2.111, 3.717, 10.831], [10.121, 7.589, 6.728], [1.313, 5.946, 13.558], [5.903, 6.135, 10.256], [5.179, 12.857, 3.798], [6.782, 3.657, 2.978], [8.352, 1.74, 9.83], [12.608, 8.528, 3.195], [8.39, 10.858, 3.06], [12.888, 10.172, 7.079], [10.539, 5.283, 3.349], [10.937, 5.087, 9.746], [4.725, 4.927, 14.184], [0.127, 7.978, 10.761], [1.566, 14.419, 4.47]]}}, "structure_as_vasp_had_left_it": {"cubic_cell_side_angstrom": 14.438, "positions_angstrom": {"As": [[7.287, 7.482, 4.585], [5.505, 7.015, 2.905], [0.202, 3.883, 4.254], [12.29, 0.457, 10.545], [6.049, 6.874, 6.671], [14.126, 1.13, 12.102], [13.542, 12.756, 10.092], [1.261, 3.553, 0.472], [2.467, 14.053, 10.337], [14.007, 6.108, 5.269], [4.88, 10.63, 10.881], [5.559, 9.261, 7.037], [13.807, 4.37, 1.956], [5.149, 9.364, 2.335], [3.375, 4.0, 1.814], [6.749, 0.935, 13.385], [13.991, 13.698, 7.822], [9.798, 12.942, 8.36], [1.942, 14.228, 7.956], [3.444, 6.988, 9.996], [2.646, 11.733, 11.26], [13.485, 1.541, 8.665]], "Ge": [[2.35, 3.186, 8.183], [10.511, 14.188, 6.323], [10.816, 10.077, 5.319], [10.518, 2.441, 11.633], [13.856, 10.804, 2.383], [11.596, 5.722, 5.685], [11.724, 1.863, 7.011], [2.883, 12.177, 4.834], [7.149, 2.941, 11.976], [6.896, 5.681, 1.192], [8.599, 11.649, 13.878], [10.366, 8.747, 1.389], [2.693, 8.997, 1.969], [10.057, 12.966, 2.368], [8.202, 5.177, 4.477], [13.365, 13.601, 13.564], [5.01, 3.781, 10.87], [3.576, 13.026, 13.209], [12.865, 9.37, 12.428], [7.513, 12.256, 5.14], [4.242, 0.975, 4.595], [14.339, 5.298, 11.333], [4.863, 14.437, 9.897], [3.001, 12.154, 7.301], [5.728, 9.691, 14.402], [9.418, 2.538, 0.891], [7.085, 14.265, 11.193], [12.175, 7.705, 8.785], [10.729, 4.094, 7.379], [8.965, 11.127, 6.89], [11.702, 11.473, 9.041], [4.096, 9.131, 9.038], [14.078, 7.145, 1.096], [12.054, 2.73, 1.095], [1.457, 0.982, 1.886], [2.862, 5.653, 7.928]], "Te": [[5.002, 2.306, 8.565], [4.086, 1.181, 12.852], [7.701, 9.475, 8.502], [4.272, 1.355, 1.877], [0.738, 9.626, 0.221], [1.488, 13.156, 0.397], [12.877, 3.222, 13.053], [0.151, 5.695, 7.799], [12.964, 0.282, 1.528], [9.889, 0.522, 13.587], [11.273, 11.212, 0.549], [11.743, 7.308, 13.813], [8.23, 0.35, 5.162], [10.772, 9.468, 10.526], [1.604, 9.977, 4.18], [12.855, 1.993, 4.669], [1.794, 10.069, 8.282], [8.411, 12.042, 11.176], [2.052, 6.582, 2.6], [3.715, 6.396, 5.577], [5.434, 12.59, 8.055], [9.063, 4.378, 13.163], [8.103, 8.956, 13.609], [11.846, 12.749, 4.506], [8.216, 3.876, 6.743], [5.751, 12.337, 0.092], [3.983, 8.879, 12.694], [2.136, 3.712, 10.827], [10.139, 7.607, 6.729], [1.314, 5.942, 13.565], [5.916, 6.139, 10.255], [5.181, 12.87, 3.807], [6.794, 3.65, 2.991], [8.355, 1.741, 9.842], [12.616, 8.54, 3.205], [8.397, 10.881, 3.068], [12.906, 10.199, 7.093], [10.555, 5.289, 3.351], [10.959, 5.108, 9.766], [4.741, 4.908, 14.188], [0.127, 7.974, 10.778], [1.555, 14.418, 4.476]]}}, "notes_on_the_results": {"why_null": "Values of youngs_modulus_gpa, bulk_modulus_gpa and shear_modulus_gpa that aren't known to be sound are left out."}, "run_times": ["melt and quench on a learned NEP in LAMMPS, and an anneal on PET-MAD-S 1.6, 6 runs (100 atoms): 1,049 to 1,240 s each on 4 vCPUs (AMD EPYC).", "r²SCAN+rVV10 relaxation in our DFT code, 6 runs (100 atoms): 56 to 299 s each on 8 vCPUs (AMD EPYC).", "r²SCAN optical spectrum and HSE06 levels in our DFT code, 6 runs (100 atoms): 106 to 347 s each on 16 vCPUs (AMD EPYC, Intel Xeon)."]}